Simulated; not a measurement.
{"material": "amorphous Zn₆₀Sn₃₀In₁₀ oxide", "family": "amorphous oxide semiconductors", "design": {"base": "Zn", "second": "In", "second_percent": 10, "third": "Sn", "third_percent": 30, "fourth": null, "fourth_percent": 0}, "nominal_atomic_percent": {"In": 4.26, "O": 57.45, "Sn": 12.77, "Zn": 25.53}, "method": "The learned potential PET-MAD-S 1.6 cooled 6 melts of about 101 atoms (starting temperature 3200 to 3700 K) at 70 to 82 K/ps, with its pressure corrected to DFT's, to 45% of their starting temperature, and then to 300 K in a few ps. r²SCAN+rVV10 then relaxed each glass's atoms and volume at 0 K. Springs kept the hot anions from pairing. So fast a quench leaves more disorder than a real glass has, and the composition may really crystallise or unmix. VASP then calculated the cells in r²SCAN+rVV10 at one k-point, without spin. A cell counts as relaxed if no force is over 0.15 eV/Å. A learned potential proposes how the ions follow a strain or a field, and directions in which it slides are pinned. That can leave one cell's modulus a fifth too high. The moduli are Voigt's averages, an upper bound. Neighbours are counted within 1.32 times the cation's usual distance to its three nearest anions, and their means are over the cations. The mean bond length averages each kind of bond's median. The formation energy is from the elements' crystals and molecules, whose runs had their own cutoff and k-meshes, with no correction. The electrons' responses are plain r²SCAN's. ε∞ is from our DFT code, by perturbation theory on a 3×3×3 mesh, with the cells as VASP had relaxed them. The ions' part of κ is VASP's, with Born charges from a finite field at one k-point. The spectrum is VASP's, of independent electrons on a 3×3×3 mesh, with the empty bands raised by HSE06's shift. Tauc's line is fitted where α is 30,000 to 200,000 per cm, and no gap is given where it ends well below the cells' lowest transitions. The index is at 633 nm, from our DFT code's ε∞, with that spectrum's dispersion.", "check_against_measurements": {"summary": "Against measurements on dense films and bulk glasses of oxides and oxynitrides, this method's mean error, and its root-mean-square error in a change, were: density 1% low and 5% (45 cases); Young's modulus 18% low and 21% (29 cases); index 1% high and 3% (34 cases); dielectric constant κ 3% low and 37% (76 cases); Tauc gap 13% low and 23% (31 cases, and 1 with no value). Over amorphous materials of all sorts, they were 1% high and 2% for 50 bond lengths, and 1% high and 13% for 53 coordination numbers. No formation energy or thermal conductivity was compared. Those cases had ε∞ from VASP's finite field at one k-point, so the index and κ with our DFT code's ε∞ haven't been compared with measurements.", "properties": {"density": {"bar": "met", "least_change_taken_as_resolved": "12%"}, "Young's modulus": {"bar": "missed, with an error in a change of 21% (23% among films), against a bar of 11% and 64% for predicting no change", "least_change_taken_as_resolved": "26%"}, "refractive index": {"bar": "missed, with an error in a change of 4.1% among films, against a bar of 3.5% and 19% for predicting no change", "least_change_taken_as_resolved": "7%"}, "dielectric constant κ": {"bar": "missed, with an error in a change of 37% (45% among films), against a bar of 15% and 90% for predicting no change", "least_change_taken_as_resolved": "57%"}, "mean bond length": {"bar": "missed, with an error in a change of 2.7% among films, against a bar of 2% and 22% for predicting no change", "least_change_taken_as_resolved": "4%"}, "mean coordination number": {"bar": "missed, with an error in a change of 13% (15% among films), against a bar of 10% and 69% for predicting no change", "least_change_taken_as_resolved": "17%"}}}, "density_g_per_cm3": {"mean": 6.103, "standard_error": 0.036, "cells": 6}, "youngs_modulus_gpa": {"mean": 112.948, "standard_error": 4.345, "cells": 6}, "refractive_index": {"mean": 2.139, "standard_error": 0.012, "cells": 4}, "static_dielectric_constant": {"mean": 13.788, "standard_error": 0.388, "cells": 4}, "mean_coordination": {"mean": 4.864, "standard_error": 0.028, "cells": 6}, "mean_bond_length_angstrom": {"mean": 2.04, "standard_error": 0.003, "cells": 6}, "formation_energy_ev_per_atom": {"mean": -1.656, "standard_error": 0.007, "cells": 6}, "reuss_lower_bound_on_youngs_modulus_gpa": 107.912, "neighbours": {"In": {"O": {"number": 5.654, "median_distance_angstrom": 2.16}}, "O": {"In": {"number": 0.424, "median_distance_angstrom": 2.16}, "Sn": {"number": 1.271, "median_distance_angstrom": 2.063}, "Zn": {"number": 1.908, "median_distance_angstrom": 1.998}}, "Sn": {"O": {"number": 5.727, "median_distance_angstrom": 2.063}}, "Zn": {"O": {"number": 4.299, "median_distance_angstrom": 1.998}}}, "notes_on_the_results": {"remarks": ["HSE06's highest filled and lowest empty levels at Γ, which may be a defect's, lie 2.09, 2.25, 2.11, 2.50 eV apart in the cells. It puts the six levels on each side of the gap 1.21 eV further apart, on average, than r²SCAN does.", "No Tauc gap is given, since the fitted line ends below the cells' lowest transitions.", "The cells' own indices are 2.166, 2.138, 2.146, 2.106, and those cells' mean density is 6.072 g/cm³."]}, "run_times": ["r²SCAN response to a field in our DFT code, 4 runs (99 to 101 atoms): 30 to 33 s each on one H100."]}